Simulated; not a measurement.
{"formula": "WFeRuZn", "space_group": "F-43m", "property": "magnetocrystalline anisotropy and orbital moments", "method": {"name": "r²SCAN with spin–orbit coupling, in the projected form, by second variation, summed by tetrahedra", "program": "dft", "known_error": "On 20 ferromagnetic metals in our tests, given their measured structures and orders, it had the measured easy direction for 16 and the anisotropy constant within a factor of two for 10, but another order can reverse its sign. r²SCAN has no unique form for spins that can tilt. On 60 random magnets with small cells, in the DFT code but with smearing, older PAW data and coarser k-meshes, the spin–orbit part in its multicollinear form, which we trust less, differed from the projected form's by a median of 21%, and had the other sign for 6. In the projected form, second variation came within 10% of self-consistent runs for 56 of the 58 of those that had both."}, "notes": ["With so heavy an element, second variation can be a third off a self-consistent result.", "The anisotropy is for 0 K, and includes the dipolar energy. We haven't tested the orbital moments against measurements.", "The remaining notes are on the crystal's structure and ground state.", "r²SCAN puts the magnetic metals Cr, Fe and Co too low in energy beside many of their compounds, so one that has been made can seem unstable, most of all where that element is among its competing phases.", "r²SCAN can give a metal moments that are too large, or that the real one lacks, and can choose the wrong order."], "caution": "The crystal's structure or ground state is in some doubt; see the notes after the results.", "values": {"anisotropy_constant_MJ_per_m3": -1.72, "anisotropy_energy_meV_per_magnetic_atom": -0.58, "easy_plane_at_right_angles_to": "c", "direction_is_clear_of_the_k_point_error": true, "orbital_moments_μB": {"spins along c": {"Fe": 0.099, "Ru": 0.033}, "spins along a": {"Fe": 0.079, "Ru": 0.023}}}, "structure": {"cell": {"a": 6.007}, "sites": [["W", "4a", 0, 0, 0], ["Fe", "4c", 0.25, 0.25, 0.25], ["Ru", "4d", 0.75, 0.75, 0.75], ["Zn", "4b", 0.5, 0.5, 0.5]], "relaxed_in": "r²SCAN", "starting_structure": "a calculated one from the Open Quantum Materials Database"}, "ground_state": {"method": "r²SCAN", "program": "dft", "energy_above_hull_meV_per_atom": 150, "magnetic_order": "antiferromagnetic"}, "notes_on_the_results": {"notes": ["In the calculated order, spins are opposed in 2/3 of the Fe–Fe pairs at 4.25 Å and in none at 6.01 Å. The real crystal's pattern can be another.", "Spin–orbit coupling is added to the collinear state by second variation. In r²SCAN the spin moments within atomic spheres are Fe ±2.32, Ru ±0.41 μB. The magnetic atoms are taken to be those of Fe.", "The spins lie in the plane at right angles to c. Along c they cost 0.58 meV per magnetic atom more, so K = −1.72 MJ/m³, to within about 0.09 from the k-points and how they are summed. The order has less symmetry than the crystal, and this is for the domain whose spins are reversed by the shortest step along [011] and kept by that along [110].", "In meV per magnetic atom, the energy along a less that along c is made of −0.55 from spin–orbit coupling in second variation with smearing, −0.01 from removing the smearing and −0.03 from the dipolar fields between the atoms (without a sample's shape). Half the change in each element's spin–orbit energy is W −0.44, Fe +0.28, Ru −0.33, Zn +0.02. That splits what two elements cause together equally between them, and would add up to the first part if second order were exact.", "Orbital moments are means over a site's atoms, projected on orthogonalised (Löwdin) atomic orbitals, in second variation, and positive where parallel to the atom's spin.", "The dipolar part is summed over the spin density of the run without spin–orbit coupling. It leaves out each atom's field on itself, taking an atom to be all the points that lie nearest to it.", "In its projected form, r²SCAN sees the spin density only along the direction that is being tested, so a tilt of the spins away from that direction has no exchange field.", "The finest k-mesh has 3,456 points. The directions' energies are summed on it by tetrahedra, which have no smearing but converge more slowly with the k-mesh. The density, the spin and orbital moments and the elements' shares have a Gaussian smearing of 0.1 eV. The PAW data and the cutoff, of 561 eV, are the defaults of the DFT code.", "The remaining notes are on the crystal's structure and ground state.", "In its magnetic order, a distortion strains the crystal by up to 0.6%, which is averaged out in the structure that is given."]}, "run_times": {"this_property": ["r²SCAN single point (8 atoms, 432 k-points, spin-polarised): 84 s on 4 vCPUs (Intel Xeon).", "NumPy and SciPy, dipolar sum over the spin density: 9 s on 4 vCPUs (Intel Xeon).", "r²SCAN single point with force-theorem magnetic anisotropy, continued from the converged state (8 atoms, 432 k-points, 3,456-point k-mesh for the non-self-consistent bands, spin-polarised): 11 min on 4 vCPUs (Intel Xeon).", "Together these used 49 vCPU-minutes."]}}